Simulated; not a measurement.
{"formula": "BaCuInSe3", "space_group": "Cmcm", "property": "effective masses", "method": {"name": "r²SCAN+rVV10 without spin–orbit coupling or phonons, as the bare bands' conductivity masses, averaged over each edge's carriers at 300 K", "program": "The DFT code and BoltzTraP2 26.3.1"}, "notes": ["A carrier's mass is the harmonic mean over directions.", "The distance to the next band is the least at one k-point, among the states within 0.1 eV of the edge.", "A density-of-states mass gives the effective density of states at 300 K, and can lie under the conductivity mass where a band isn't parabolic.", "Spin–orbit coupling on its heavy atoms can change the masses markedly.", "The remaining notes are on the crystal's structure and ground state.", "r²SCAN+rVV10 puts Cu's and Ag's filled d levels too high, so such a compound's gap is typically 0.6 to 1.1 eV too narrow, and can close."], "caution": "Some of these results are doubtful; see the notes after them.", "structure": {"cell": {"a": 4.119, "b": 13.464, "c": 10.62}, "sites": [["Ba", "4c", 0, 0.2519, 0.25], ["Cu", "4c", 0, 0.541, 0.25], ["In", "4a", 0, 0, 0], ["Se", "4c", 0, 0.9384, 0.25], ["Se", "8f", 0, 0.3663, 0.5507]], "relaxed_in": "r²SCAN+rVV10", "starting_structure": "a calculated one from the Open Quantum Materials Database"}, "values": {"electron_mass_mₑ": 0.16, "electron_masses_by_direction_mₑ": {"along b": 0.13, "along a": 0.15, "along c": 0.21}, "electron_density_of_states_mass_mₑ": 0.14, "effective_density_of_conduction_states_at_300_K_per_cm3": 1.3e+18, "conduction_bottom_at": "Γ", "distance_to_the_next_conduction_band_eV": 1.28, "hole_mass_mₑ": 1.4, "hole_masses_by_direction_mₑ": {"along a": 0.68, "along c": 2.4, "along b": 3.4}, "hole_density_of_states_mass_mₑ": 2.7, "effective_density_of_valence_states_at_300_K_per_cm3": 1.1e+20, "valence_top_at": "Γ", "distance_to_the_next_valence_band_eV": 0.0}, "ground_state": {"method": "r²SCAN+rVV10", "program": "dft", "energy_above_hull_meV_per_atom": 48, "magnetic_order": "none"}, "notes_on_the_results": {"notes": ["The gap of these bands, 0.26 eV, is well under HSE06's with spin–orbit coupling, 0.78, so a light band's mass is probably too light."], "on_the_method": {"known_error": "These bands' gap is far from HSE06's, which our tests don't cover, and a light band's mass can then be off by a factor of two or more."}}, "run_times": {"this_property": ["r²SCAN+rVV10 single point with band energies, 6 runs (12 atoms, 96 k-points): from 8 s (bands at 42 k-points) to 30 s (bands at 320 k-points) on 16 vCPUs (AMD EPYC), summing to 2.1 min.", "r²SCAN+rVV10 single point with band energies (12 atoms, 96 k-points, bands at 1 k-point): 21 s on 4 vCPUs (AMD EPYC).", "BoltzTraP2, band interpolation and Boltzmann transport (12 atoms, 6 bands, 569 irreducible k-points): 11 s on 4 vCPUs (AMD EPYC).", "Together these used 36 vCPU-minutes."]}}